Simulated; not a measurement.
{"formula": "K2Cd(SeO3)2", "space_group": "R-3m", "property": "band gap under pressure", "method": {"name": "r²SCAN, from cells of slightly less and more volume with the shape and atoms relaxed, at 0 K", "program": "dft", "known_error": "In our tests of r²SCAN on nine mostly stiff crystals without moments, the gap's dE/d ln V was on average 1.0 eV from the measured one and its dE/dP 7 meV per GPa, though a soft crystal's error per GPa can be many times that."}, "notes": ["The remaining notes are on the crystal's structure and ground state.", "The gap in r²SCAN is typically 20 to 30% too narrow, by our tests."], "caution": "Some of these results are doubtful; see the notes after them.", "structure": {"cell": {"a": 5.699, "c": 18.914}, "sites": [["K", "6c", 0, 0, 0.196], ["Cd", "3a", 0, 0, 0], ["Se", "6c", 0, 0, 0.3762], ["O", "18h", 0.1561, 0.8439, 0.5861]], "relaxed_in": "r²SCAN", "starting_structure": "a measured one from the Crystallography Open Database"}, "values": {"gap_slope_with_pressure_meV_per_GPa": 93.0, "gap_slope_with_log_volume_eV": -4.55, "least_direct_gap_slope_with_log_volume_eV": 0.03, "hydrostatic_bulk_modulus_GPa": 48.9}, "ground_state": {"method": "r²SCAN", "program": "dft", "energy_above_hull_meV_per_atom": 0, "band_gap_eV": 4.48, "magnetic_order": "none"}, "notes_on_the_results": {"notes": ["With 2% less and more volume (steps of 0.02 in ln V), and the shape and atoms relaxed, the pressure changes by +1.03 and −0.93 GPa, which is a bulk modulus of 48.9 GPa. Each 1% of volume changes a by 0.24% and c by 0.53%.", "The r²SCAN gap changes by +90 meV when squeezed and by −92 meV when stretched, so dE/d ln V is −4.55 eV and dE/dP is 93.0 meV per GPa.", "The least direct gap changes by −3 meV when squeezed and by −2 meV when stretched, so its dE/d ln V is 0.03 eV and its dE/dP is −0.6 meV per GPa. The two sides differ, so that slope is rough.", "A slope of under 1 eV in the volume is within the method's error, so even its sign is unsure."]}, "run_times": {"this_property": ["r²SCAN relaxation in a fixed cell, 5 runs (11 atoms, 245 k-points): from 8 s (2 steps) to 13 s (3 steps) on 16 vCPUs (AMD EPYC), summing to 54 s.", "r²SCAN single point with band energies, 3 runs (11 atoms, 4×4×4 k-mesh, bands at 31 k-points): 9 to 10 s each on 4 vCPUs (AMD EPYC), summing to 28 s.", "Together these used 16 vCPU-minutes."]}}